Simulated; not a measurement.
{"series": "Core levels after adsorption of SiCl4 on the metals, nitrides and oxides that meet in selective deposition", "what_changes": "the surface", "about": "These values are gathered from the members' own records, and the series may have further members that aren't given here. A pair of members is compared in the methods that have both. The methods disagree on it if two put it in opposite orders, each by more than any stated margin, and it's otherwise too close to tell if one is within that margin. Signs are counted likewise. A percentage is null where the mean size is within the margin. Agreement between methods doesn't show that they're right.", "quantities": [{"quantity": "Si 2p3/2 binding energy from the Fermi level, in eV", "methods_and_checks": ["Plane-wave PAW DFT in VASP 6.6.1, as the difference of total energies with and without a core hole, corrected on a surface for the hole's periodic images. Each functional takes the same structure, which r²SCAN+rVV10 in our DFT code relaxed, mostly from a learned potential's proposal. Each element's binding energies are tied to one measured line, so the functionals' agreement on their size shows little, and it's their changes between members that test them. The runs have a frozen core, and on our test molecules r²SCAN's 2p shifts of Al, Si, P and S were on average 6 to 7% larger than all-electron PySCF's, by up to 0.6 eV, and some metals' were off by as large a share or more. A small shift whose initial- and final-state parts nearly cancel can be off by a larger one. A member with unlike atoms of an element gives the sort that its note names. Unless the quantity names an element, that atom can be of another element from one member to the next, as the one that binds comes first. Outside metals each face has its own zero, its vacuum level, so a change of binding energy between faces includes that of their potentials, and spectra wouldn't show it as it stands. Members can differ in their site and coverage, and their own records have the known errors."], "members": [{"member": "bare Ru(0001)", "note": "2p3/2 of Si in SiCl4, bonded to 4 Cl; its sort is unchecked against measurements", "r²SCAN": 103.34, "RPBE": 103.02, "PBEsol": 103.01}, {"member": "Ru(0001), with a quarter layer of O in hcp hollows (2×2)", "note": "2p3/2 of Si in SiCl4, bonded to 4 Cl; its sort is unchecked against measurements", "r²SCAN": 103.43, "RPBE": 103.14, "PBEsol": 103.09}, {"member": "bare Mo(110)", "note": "2p3/2 of Si in SiCl4, bonded to 4 Cl; its sort is unchecked against measurements", "r²SCAN": 103.28, "RPBE": 102.98, "PBEsol": 102.98}, {"member": "bare W(110)", "note": "2p3/2 of Si in SiCl4, bonded to 4 Cl; its sort is unchecked against measurements", "r²SCAN": 103.29, "RPBE": 102.98, "PBEsol": 102.98}, {"member": "bare TiN(100)", "note": "2p3/2 of Si in SiCl4, bonded to 4 Cl, and to N of the surface; its sort is unchecked against measurements", "r²SCAN": 101.97, "RPBE": 101.84, "PBEsol": 101.89}], "agreement": {"margin": 0.1, "all methods": {"on_each_member's_sign": {"agree": 5, "disagree": 0}, "on_each_pair's_order": {"agree": 6, "disagree": 0, "too_close_to_tell": 4}}, "RPBE against r²SCAN": {"on_each_member's_sign": {"agree": 5, "disagree": 0}, "on_each_pair's_order": {"agree": 6, "disagree": 0, "too_close_to_tell": 4}, "mean_difference": -0.27, "mean_absolute_difference_as_percent_of_the_mean_size": 0.3, "mean_absolute_difference_in_changes_between_members_as_percent_of_their_mean_size": 13.4}, "PBEsol against r²SCAN": {"on_each_member's_sign": {"agree": 5, "disagree": 0}, "on_each_pair's_order": {"agree": 6, "disagree": 0, "too_close_to_tell": 4}, "mean_difference": -0.272, "mean_absolute_difference_as_percent_of_the_mean_size": 0.3, "mean_absolute_difference_in_changes_between_members_as_percent_of_their_mean_size": 18.5}}}, {"quantity": "shift from free SiCl4's Si bonded to 4 Cl, in eV", "methods_and_checks": ["Plane-wave PAW DFT in VASP 6.6.1, as the difference of total energies with and without a core hole, corrected on a surface for the hole's periodic images. Each functional takes the same structure, which r²SCAN+rVV10 in our DFT code relaxed, mostly from a learned potential's proposal. Each element's binding energies are tied to one measured line, so the functionals' agreement on their size shows little, and it's their changes between members that test them. The runs have a frozen core, and on our test molecules r²SCAN's 2p shifts of Al, Si, P and S were on average 6 to 7% larger than all-electron PySCF's, by up to 0.6 eV, and some metals' were off by as large a share or more. A small shift whose initial- and final-state parts nearly cancel can be off by a larger one. A member with unlike atoms of an element gives the sort that its note names. Unless the quantity names an element, that atom can be of another element from one member to the next, as the one that binds comes first. Outside metals each face has its own zero, its vacuum level, so a change of binding energy between faces includes that of their potentials, and spectra wouldn't show it as it stands. Members can differ in their site and coverage, and their own records have the known errors."], "members": [{"member": "bare Ru(0001)", "note": "2p3/2 of Si in SiCl4, bonded to 4 Cl; counted from free SiCl4's Si bonded to 4 Cl; its sort is unchecked against measurements", "r²SCAN": -1.82, "RPBE": -2.02, "PBEsol": -1.81}, {"member": "Ru(0001), with a quarter layer of O in hcp hollows (2×2)", "note": "2p3/2 of Si in SiCl4, bonded to 4 Cl; counted from free SiCl4's Si bonded to 4 Cl; its sort is unchecked against measurements", "r²SCAN": -1.56, "RPBE": -1.75, "PBEsol": -1.59}, {"member": "bare Mo(110)", "note": "2p3/2 of Si in SiCl4, bonded to 4 Cl; counted from free SiCl4's Si bonded to 4 Cl; its sort is unchecked against measurements", "r²SCAN": -2.29, "RPBE": -2.49, "PBEsol": -2.26}, {"member": "bare W(110)", "note": "2p3/2 of Si in SiCl4, bonded to 4 Cl; counted from free SiCl4's Si bonded to 4 Cl; its sort is unchecked against measurements", "r²SCAN": -2.0, "RPBE": -2.24, "PBEsol": -2.09}, {"member": "bare TiN(100)", "note": "2p3/2 of Si in SiCl4, bonded to 4 Cl, and to N of the surface; counted from free SiCl4's Si bonded to 4 Cl; its sort is unchecked against measurements", "r²SCAN": -5.52, "RPBE": -5.45, "PBEsol": -5.19}, {"member": "β-Si₃N₄(0001) with 6.0 NH₂ and 6.0 NH per nm²", "note": "2p3/2 of Si in SiCl4, bonded to 4 Cl, and to N of the surface; counted from free SiCl4's Si bonded to 4 Cl; its own record has a doubt; its sort is unchecked against measurements", "r²SCAN": -2.86, "HSE06": -2.85, "PBEsol": -2.89}, {"member": "hydroxylated monoclinic HfO₂(-111), with 2.3 terminal OH and 2.3 bridging OH per nm²", "note": "2p3/2 of Si in SiCl4, bonded to 4 Cl, and to O of the surface; counted from free SiCl4's Si bonded to 4 Cl; its own record has a doubt; its sort is unchecked against measurements", "r²SCAN": -1.34, "HSE06": -1.3, "PBEsol": -1.4}], "agreement": {"margin": 0.1, "all methods": {"on_each_member's_sign": {"agree": 7, "disagree": 0}, "on_each_pair's_order": {"agree": 21, "disagree": 0}}, "PBEsol against r²SCAN": {"on_each_member's_sign": {"agree": 7, "disagree": 0}, "on_each_pair's_order": {"agree": 21, "disagree": 0}, "mean_difference": 0.0229, "mean_absolute_difference_as_percent_of_the_mean_size": 3.3, "mean_absolute_difference_in_changes_between_members_as_percent_of_their_mean_size": 9.5}, "RPBE against r²SCAN": {"on_each_member's_sign": {"agree": 5, "disagree": 0}, "on_each_pair's_order": {"agree": 10, "disagree": 0}, "mean_difference": -0.152, "mean_absolute_difference_as_percent_of_the_mean_size": 6.8, "mean_absolute_difference_in_changes_between_members_as_percent_of_their_mean_size": 7.5}, "HSE06 against r²SCAN": {"on_each_member's_sign": {"agree": 2, "disagree": 0}, "on_each_pair's_order": {"agree": 1, "disagree": 0}, "mean_difference": 0.025, "mean_absolute_difference_as_percent_of_the_mean_size": 1.2, "mean_absolute_difference_in_changes_between_members_as_percent_of_their_mean_size": 2.0}}}, {"quantity": "Cl 2p3/2 binding energy from the Fermi level, in eV", "methods_and_checks": ["Plane-wave PAW DFT in VASP 6.6.1, as the difference of total energies with and without a core hole, corrected on a surface for the hole's periodic images. Each functional takes the same structure, which r²SCAN+rVV10 in our DFT code relaxed, mostly from a learned potential's proposal. Each element's binding energies are tied to one measured line, so the functionals' agreement on their size shows little, and it's their changes between members that test them. The runs have a frozen core, and on our test molecules r²SCAN's 2p shifts of Al, Si, P and S were on average 6 to 7% larger than all-electron PySCF's, by up to 0.6 eV, and some metals' were off by as large a share or more. A small shift whose initial- and final-state parts nearly cancel can be off by a larger one. A member with unlike atoms of an element gives the sort that its note names. Unless the quantity names an element, that atom can be of another element from one member to the next, as the one that binds comes first. Outside metals each face has its own zero, its vacuum level, so a change of binding energy between faces includes that of their potentials, and spectra wouldn't show it as it stands. Members can differ in their site and coverage, and their own records have the known errors."], "members": [{"member": "bare Ru(0001)", "note": "2p3/2 of Cl in SiCl4, bonded to Si, and to Ru of the surface; its sort is unchecked against measurements", "r²SCAN": 200.74, "RPBE": 200.58, "PBEsol": 200.53}, {"member": "Ru(0001), with a quarter layer of O in hcp hollows (2×2)", "note": "2p3/2 of Cl in SiCl4, bonded to Si, and to Ru of the surface; its sort is unchecked against measurements", "r²SCAN": 200.28, "RPBE": 200.19, "PBEsol": 200.14}, {"member": "bare Mo(110)", "note": "2p3/2 of Cl in SiCl4, bonded to Si, and to Mo of the surface; its sort is unchecked against measurements", "r²SCAN": 200.88, "RPBE": 200.71, "PBEsol": 200.69}, {"member": "bare W(110)", "note": "2p3/2 of Cl in SiCl4, bonded to Si, and to W of the surface; its sort is unchecked against measurements", "r²SCAN": 200.76, "RPBE": 200.63, "PBEsol": 200.61}, {"member": "bare TiN(100)", "note": "2p3/2 of Cl in SiCl4, bonded to Si, and to Ti of the surface; its sort is unchecked against measurements", "r²SCAN": 199.65, "RPBE": 199.54, "PBEsol": 199.55}], "agreement": {"margin": 0.1, "all methods": {"on_each_member's_sign": {"agree": 5, "disagree": 0}, "on_each_pair's_order": {"agree": 8, "disagree": 0, "too_close_to_tell": 2}}, "RPBE against r²SCAN": {"on_each_member's_sign": {"agree": 5, "disagree": 0}, "on_each_pair's_order": {"agree": 8, "disagree": 0, "too_close_to_tell": 2}, "mean_difference": -0.132, "mean_absolute_difference_as_percent_of_the_mean_size": 0.1, "mean_absolute_difference_in_changes_between_members_as_percent_of_their_mean_size": 7.1}, "PBEsol against r²SCAN": {"on_each_member's_sign": {"agree": 5, "disagree": 0}, "on_each_pair's_order": {"agree": 8, "disagree": 0, "too_close_to_tell": 2}, "mean_difference": -0.158, "mean_absolute_difference_as_percent_of_the_mean_size": 0.1, "mean_absolute_difference_in_changes_between_members_as_percent_of_their_mean_size": 9.2}}}, {"quantity": "shift from free SiCl4's Cl bonded to Si, in eV", "methods_and_checks": ["Plane-wave PAW DFT in VASP 6.6.1, as the difference of total energies with and without a core hole, corrected on a surface for the hole's periodic images. Each functional takes the same structure, which r²SCAN+rVV10 in our DFT code relaxed, mostly from a learned potential's proposal. Each element's binding energies are tied to one measured line, so the functionals' agreement on their size shows little, and it's their changes between members that test them. The runs have a frozen core, and on our test molecules r²SCAN's 2p shifts of Al, Si, P and S were on average 6 to 7% larger than all-electron PySCF's, by up to 0.6 eV, and some metals' were off by as large a share or more. A small shift whose initial- and final-state parts nearly cancel can be off by a larger one. A member with unlike atoms of an element gives the sort that its note names. Unless the quantity names an element, that atom can be of another element from one member to the next, as the one that binds comes first. Outside metals each face has its own zero, its vacuum level, so a change of binding energy between faces includes that of their potentials, and spectra wouldn't show it as it stands. Members can differ in their site and coverage, and their own records have the known errors."], "members": [{"member": "bare Ru(0001)", "note": "2p3/2 of Cl in SiCl4, bonded to Si, and to Ru of the surface; counted from free SiCl4's Cl bonded to Si; its sort is unchecked against measurements", "r²SCAN": -0.93, "RPBE": -1.15, "PBEsol": -0.99}, {"member": "Ru(0001), with a quarter layer of O in hcp hollows (2×2)", "note": "2p3/2 of Cl in SiCl4, bonded to Si, and to Ru of the surface; counted from free SiCl4's Cl bonded to Si; its sort is unchecked against measurements", "r²SCAN": -1.23, "RPBE": -1.39, "PBEsol": -1.26}, {"member": "bare Mo(110)", "note": "2p3/2 of Cl in SiCl4, bonded to Si, and to Mo of the surface; counted from free SiCl4's Cl bonded to Si; its sort is unchecked against measurements", "r²SCAN": -1.21, "RPBE": -1.45, "PBEsol": -1.27}, {"member": "bare W(110)", "note": "2p3/2 of Cl in SiCl4, bonded to Si, and to W of the surface; counted from free SiCl4's Cl bonded to Si; its sort is unchecked against measurements", "r²SCAN": -1.04, "RPBE": -1.29, "PBEsol": -1.17}, {"member": "bare TiN(100)", "note": "2p3/2 of Cl in SiCl4, bonded to Si, and to Ti of the surface; counted from free SiCl4's Cl bonded to Si; its sort is unchecked against measurements", "r²SCAN": -4.36, "RPBE": -4.44, "PBEsol": -4.24}, {"member": "β-Si₃N₄(0001) with 6.0 NH₂ and 6.0 NH per nm²", "note": "2p3/2 of Cl in SiCl4, bonded to Si; the mean of 2 at -4.05 and 2 at -3.11 in r²SCAN; counted from free SiCl4's Cl bonded to Si; its own record has a doubt; its sort is unchecked against measurements", "r²SCAN": -3.58, "HSE06": -3.61, "PBEsol": -3.54}, {"member": "hydroxylated monoclinic HfO₂(-111), with 2.3 terminal OH and 2.3 bridging OH per nm²", "note": "2p3/2 of Cl in SiCl4, bonded to Si, and to Hf of the surface; the mean of 1 at -2.56 and 1 at -1.79 in r²SCAN; counted from free SiCl4's Cl bonded to Si; its own record has a doubt; its sort is unchecked against measurements", "r²SCAN": -2.17, "HSE06": -2.17, "PBEsol": -2.18}], "agreement": {"margin": 0.1, "all methods": {"on_each_member's_sign": {"agree": 7, "disagree": 0}, "on_each_pair's_order": {"agree": 18, "disagree": 0, "too_close_to_tell": 3}}, "PBEsol against r²SCAN": {"on_each_member's_sign": {"agree": 7, "disagree": 0}, "on_each_pair's_order": {"agree": 18, "disagree": 0, "too_close_to_tell": 3}, "mean_difference": -0.0186, "mean_absolute_difference_as_percent_of_the_mean_size": 3.1, "mean_absolute_difference_in_changes_between_members_as_percent_of_their_mean_size": 6.1}, "RPBE against r²SCAN": {"on_each_member's_sign": {"agree": 5, "disagree": 0}, "on_each_pair's_order": {"agree": 8, "disagree": 0, "too_close_to_tell": 2}, "mean_difference": -0.19, "mean_absolute_difference_as_percent_of_the_mean_size": 10.8, "mean_absolute_difference_in_changes_between_members_as_percent_of_their_mean_size": 6.0}, "HSE06 against r²SCAN": {"on_each_member's_sign": {"agree": 2, "disagree": 0}, "on_each_pair's_order": {"agree": 1, "disagree": 0}, "mean_difference": -0.015, "mean_absolute_difference_as_percent_of_the_mean_size": 0.5, "mean_absolute_difference_in_changes_between_members_as_percent_of_their_mean_size": 2.1}}}, {"quantity": "shift from the substrate's own line, of a surface atom that the species has changed, in eV", "methods_and_checks": ["Plane-wave PAW DFT in VASP 6.6.1, as the difference of total energies with and without a core hole, corrected on a surface for the hole's periodic images. Each functional takes the same structure, which r²SCAN+rVV10 in our DFT code relaxed, mostly from a learned potential's proposal. Each element's binding energies are tied to one measured line, so the functionals' agreement on their size shows little, and it's their changes between members that test them. The runs have a frozen core, and on our test molecules r²SCAN's 2p shifts of Al, Si, P and S were on average 6 to 7% larger than all-electron PySCF's, by up to 0.6 eV, and some metals' were off by as large a share or more. A small shift whose initial- and final-state parts nearly cancel can be off by a larger one. A member with unlike atoms of an element gives the sort that its note names. Unless the quantity names an element, that atom can be of another element from one member to the next, as the one that binds comes first. Outside metals each face has its own zero, its vacuum level, so a change of binding energy between faces includes that of their potentials, and spectra wouldn't show it as it stands. Members can differ in their site and coverage, and their own records have the known errors."], "members": [{"member": "bare Ru(0001)", "note": "3d5/2 of surface Ru bonded to 9 Ru, and to Cl of the species; its sort is unchecked against measurements", "r²SCAN": -0.33, "RPBE": -0.32, "PBEsol": -0.28}, {"member": "Ru(0001), with a quarter layer of O in hcp hollows (2×2)", "note": "3d5/2 of surface Ru bonded to 9 Ru, and to Cl of the species; its sort is unchecked against measurements", "r²SCAN": -0.43, "RPBE": -0.4, "PBEsol": -0.36}, {"member": "bare Mo(110)", "note": "3d5/2 of surface Mo bonded to 10 Mo, and to Cl of the species; its sort is unchecked against measurements", "r²SCAN": -0.17, "RPBE": -0.18, "PBEsol": -0.17}, {"member": "bare W(110)", "note": "4f7/2 of surface W bonded to 10 W, and to Cl of the species; its sort is unchecked against measurements", "r²SCAN": -0.19, "RPBE": -0.17, "PBEsol": -0.16}, {"member": "bare TiN(100)", "note": "2p3/2 of surface Ti bonded to 5 N, and to Cl of the species; its sort is unchecked against measurements", "r²SCAN": 0.03, "RPBE": 0.01, "PBEsol": 0.01}, {"member": "β-Si₃N₄(0001) with 6.0 NH₂ and 6.0 NH per nm²", "note": "1s of surface N bonded to 2 H and Si, and to Si of the species; its own record has a doubt; its sort is unchecked against measurements", "r²SCAN": 2.99, "HSE06": 3.02, "PBEsol": 2.79}, {"member": "hydroxylated monoclinic HfO₂(-111), with 2.3 terminal OH and 2.3 bridging OH per nm²", "note": "4f7/2 of surface Hf bonded to 6 O, and to Cl of the species; its own record has a doubt; its sort is unchecked against measurements", "r²SCAN": 0.06, "HSE06": 0.07, "PBEsol": 0.05}], "agreement": {"margin": 0.1, "all methods": {"on_each_member's_sign": {"agree": 5, "disagree": 0, "too_close_to_tell": 2}, "on_each_pair's_order": {"agree": 18, "disagree": 0, "too_close_to_tell": 3}}, "PBEsol against r²SCAN": {"on_each_member's_sign": {"agree": 5, "disagree": 0, "too_close_to_tell": 2}, "on_each_pair's_order": {"agree": 18, "disagree": 0, "too_close_to_tell": 3}, "mean_difference": -0.0114, "mean_absolute_difference_as_percent_of_the_mean_size": 9.0, "mean_absolute_difference_in_changes_between_members_as_percent_of_their_mean_size": 8.8}, "RPBE against r²SCAN": {"on_each_member's_sign": {"agree": 4, "disagree": 0, "too_close_to_tell": 1}, "on_each_pair's_order": {"agree": 8, "disagree": 0, "too_close_to_tell": 2}, "mean_difference": 0.006, "mean_absolute_difference_as_percent_of_the_mean_size": 7.8, "mean_absolute_difference_in_changes_between_members_as_percent_of_their_mean_size": 12.0}, "HSE06 against r²SCAN": {"on_each_member's_sign": {"agree": 1, "disagree": 0, "too_close_to_tell": 1}, "on_each_pair's_order": {"agree": 1, "disagree": 0}, "mean_difference": 0.02, "mean_absolute_difference_as_percent_of_the_mean_size": 1.3, "mean_absolute_difference_in_changes_between_members_as_percent_of_their_mean_size": 0.7}}}, {"quantity": "Si 2p3/2 binding energy from the clean face's vacuum level, in eV", "methods_and_checks": ["Plane-wave PAW DFT in VASP 6.6.1, as the difference of total energies with and without a core hole, corrected on a surface for the hole's periodic images. Each functional takes the same structure, which r²SCAN+rVV10 in our DFT code relaxed, mostly from a learned potential's proposal. Each element's binding energies are tied to one measured line, so the functionals' agreement on their size shows little, and it's their changes between members that test them. The runs have a frozen core, and on our test molecules r²SCAN's 2p shifts of Al, Si, P and S were on average 6 to 7% larger than all-electron PySCF's, by up to 0.6 eV, and some metals' were off by as large a share or more. A small shift whose initial- and final-state parts nearly cancel can be off by a larger one. A member with unlike atoms of an element gives the sort that its note names. Unless the quantity names an element, that atom can be of another element from one member to the next, as the one that binds comes first. Outside metals each face has its own zero, its vacuum level, so a change of binding energy between faces includes that of their potentials, and spectra wouldn't show it as it stands. Members can differ in their site and coverage, and their own records have the known errors."], "members": [{"member": "β-Si₃N₄(0001) with 6.0 NH₂ and 6.0 NH per nm²", "note": "2p3/2 of Si in SiCl4, bonded to 4 Cl, and to N of the surface; its own record has a doubt; its sort is unchecked against measurements", "r²SCAN": 107.34, "HSE06": 107.43, "PBEsol": 107.1}, {"member": "hydroxylated monoclinic HfO₂(-111), with 2.3 terminal OH and 2.3 bridging OH per nm²", "note": "2p3/2 of Si in SiCl4, bonded to 4 Cl, and to O of the surface; its own record has a doubt; its sort is unchecked against measurements", "r²SCAN": 108.86, "HSE06": 108.98, "PBEsol": 108.58}], "agreement": {"margin": 0.1, "all methods": {"on_each_member's_sign": {"agree": 2, "disagree": 0}, "on_each_pair's_order": {"agree": 1, "disagree": 0}}, "HSE06 against r²SCAN": {"on_each_member's_sign": {"agree": 2, "disagree": 0}, "on_each_pair's_order": {"agree": 1, "disagree": 0}, "mean_difference": 0.105, "mean_absolute_difference_as_percent_of_the_mean_size": 0.1, "mean_absolute_difference_in_changes_between_members_as_percent_of_their_mean_size": 2.0}, "PBEsol against r²SCAN": {"on_each_member's_sign": {"agree": 2, "disagree": 0}, "on_each_pair's_order": {"agree": 1, "disagree": 0}, "mean_difference": -0.26, "mean_absolute_difference_as_percent_of_the_mean_size": 0.2, "mean_absolute_difference_in_changes_between_members_as_percent_of_their_mean_size": 2.6}}}, {"quantity": "Cl 2p3/2 binding energy from the clean face's vacuum level, in eV", "methods_and_checks": ["Plane-wave PAW DFT in VASP 6.6.1, as the difference of total energies with and without a core hole, corrected on a surface for the hole's periodic images. Each functional takes the same structure, which r²SCAN+rVV10 in our DFT code relaxed, mostly from a learned potential's proposal. Each element's binding energies are tied to one measured line, so the functionals' agreement on their size shows little, and it's their changes between members that test them. The runs have a frozen core, and on our test molecules r²SCAN's 2p shifts of Al, Si, P and S were on average 6 to 7% larger than all-electron PySCF's, by up to 0.6 eV, and some metals' were off by as large a share or more. A small shift whose initial- and final-state parts nearly cancel can be off by a larger one. A member with unlike atoms of an element gives the sort that its note names. Unless the quantity names an element, that atom can be of another element from one member to the next, as the one that binds comes first. Outside metals each face has its own zero, its vacuum level, so a change of binding energy between faces includes that of their potentials, and spectra wouldn't show it as it stands. Members can differ in their site and coverage, and their own records have the known errors."], "members": [{"member": "β-Si₃N₄(0001) with 6.0 NH₂ and 6.0 NH per nm²", "note": "2p3/2 of Cl in SiCl4, bonded to Si; the mean of 2 at 202.67 and 2 at 203.61 in r²SCAN; its own record has a doubt; its sort is unchecked against measurements", "r²SCAN": 203.14, "HSE06": 203.11, "PBEsol": 203.15}, {"member": "hydroxylated monoclinic HfO₂(-111), with 2.3 terminal OH and 2.3 bridging OH per nm²", "note": "2p3/2 of Cl in SiCl4, bonded to Si, and to Hf of the surface; the mean of 1 at 204.16 and 1 at 204.93 in r²SCAN; its own record has a doubt; its sort is unchecked against measurements", "r²SCAN": 204.54, "HSE06": 204.55, "PBEsol": 204.52}], "agreement": {"margin": 0.1, "all methods": {"on_each_member's_sign": {"agree": 2, "disagree": 0}, "on_each_pair's_order": {"agree": 1, "disagree": 0}}, "HSE06 against r²SCAN": {"on_each_member's_sign": {"agree": 2, "disagree": 0}, "on_each_pair's_order": {"agree": 1, "disagree": 0}, "mean_difference": -0.01, "mean_absolute_difference_as_percent_of_the_mean_size": 0.0, "mean_absolute_difference_in_changes_between_members_as_percent_of_their_mean_size": 2.9}, "PBEsol against r²SCAN": {"on_each_member's_sign": {"agree": 2, "disagree": 0}, "on_each_pair's_order": {"agree": 1, "disagree": 0}, "mean_difference": -0.005, "mean_absolute_difference_as_percent_of_the_mean_size": 0.0, "mean_absolute_difference_in_changes_between_members_as_percent_of_their_mean_size": 2.1}}}]}